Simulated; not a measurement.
{"formula": "FePt3", "space_group": "Pmmn", "property": "relaxed structure and formation energy", "method": {"name": "r²SCAN", "program": "our DFT code", "known_error": "On magnetic metals in our tests, it missed measured formation enthalpies by 0.08 eV per atom and volumes by 2% on average. Its competing phases and elements may have used any of our builds. Put on one zero, their energies agreed within 0.13 meV per atom in nine of ten, but about one magnetic run in fifty ended in another state."}, "notes": ["A learned potential took the relaxation's first steps, and DFT finished it. No distortion of lower symmetry was looked for, except any that an order of spins or orbitals brings, so the crystal may be unstable against one.", "The values with spin–orbit coupling rest on a further run, with no atom moved and the spins started along c. All the others leave it out. In our tests on six compounds, our DFT code and VASP differed by 0.01 eV per atom on average in the coupling's effect on the formation energy.", "The hull is built from a list of measured and predicted phases of these elements, in the same method. Most of those were relaxed by a learned potential and then loosely by DFT, which in a few left the potential's cell as it was.", "In our tests the cohesive energies of 22 transition metals missed by 0.4 eV per atom on average, and a compound carries its elements' errors in proportion.", "The states at the Fermi level are averaged over about 0.1 eV.", "A label such as Pt1 counts that element's sites, in the structure's order.", "The formation energy is relative to ferromagnetic bcc Fe and fcc Pt.", "r²SCAN puts the magnetic metals Cr, Fe and Co too low in energy beside many of their compounds, so one that has been made can seem unstable, most of all where that element is among its competing phases. In our tests, the formation energies of CoSb, Co₂P, Zr₂Co, HfCo₂, FeGe, FeSi and Cr₃Si lay about 0.1 to 0.2 eV per atom above measured ones, but those of Pt's alloys with Cr or Fe (CrPt₃, FePt, FePt₃ and Fe₃Pt) lay about as far below.", "r²SCAN can give a metal moments that are too large, or that the real one lacks, and can choose the wrong order."], "values": {"formation_energy_eV_per_atom": -0.234, "energy_above_hull_meV_per_atom": 64, "cohesive_energy_eV_per_atom": 5.66, "band_gap_eV": 0.0, "states_at_fermi_level_per_eV_per_atom": 0.65, "unenhanced_sommerfeld_coefficient_mJ_per_K2_per_mol_of_atoms": 1.53, "density_g_per_cm3": 18.09, "volume_Å3_per_atom": 14.72, "magnetic_order": "ferromagnetic", "kind_of_order_is_decided_in_this_method": true, "net_moment_μB_per_formula_unit": 4.52, "formation_energy_with_spin_orbit_eV_per_atom": -0.218, "band_gap_with_spin_orbit_eV": 0.0, "states_at_fermi_level_with_spin_orbit_per_eV_per_atom": 0.7, "dimensions_of_bonding": 3, "is_polar": false, "nearest_neighbours_Å": {"Pt–Pt": 2.72, "Fe–Pt": 2.74}, "neighbours": {"Fe": "12 Pt (6 at 2.74, 4 at 2.75 and 2 at 2.76 Å) [anticuboctahedron]", "Pt1": "8 Pt (4 at 2.73, 2 at 2.75 and 2 at 2.79 Å) and 4 Fe (2 at 2.74 and 2 at 2.76 Å) [anticuboctahedron]", "Pt2": "8 Pt at 2.72 to 2.80 Å and 4 Fe (2 at 2.74 and 2 at 2.75 Å) [anticuboctahedron]"}, "shortest_distances_of_other_pairs_Å": {"Fe–Fe": 3.9}, "lowest_mixture_of_other_formulas": [{"formula": "FePt2", "space_group": "I4/mmm", "share_of_atoms": 0.5, "formation_energy_eV_per_atom": -0.308, "structure_is_from": "Alexandria"}, {"formula": "FePt5", "space_group": "Cmmm", "share_of_atoms": 0.5, "formation_energy_eV_per_atom": -0.225, "structure_is_from": "OQMD"}], "energy_above_that_mixture_meV_per_atom": 33}, "measured": ["Measured on Pt3Fe (isoferroplatinum, Pm-3m): density 18.41 g/cm³ (calculated from X-ray cell).", "Measured on Pt3Fe (isoferroplatinum, Pm-3m): density 18.42 g/cm³ (calculated from X-ray cell).", "Measured on FePt3 (Pm-3m): formation enthalpy -82.78 kJ/mol, or -0.2145 eV/atom (high-temperature direct synthesis calorimetry).", "Measured on FePt3 (Pm-3m): formation enthalpy -82.6 kJ/mol (give or take 0.024).", "Measured on Pt3Fe (disordered, Fm-3m): saturation moment per atom 1 μB (disordered by plastic deformation, 24.9 at.% Fe).", "Measured on Fe0.25Pt0.75 (alloy, Fm-3m): saturation moment per atom 0.94 μB (4.2 K, magnetization).", "Measured on FePt3 (Pm-3m): volume 14.42 Å³/atom (diffraction)."], "structure": {"origin_choice": 2, "cell": {"a": 4.465, "b": 5.519, "c": 4.777}, "sites": [["Fe", "2a", 0.25, 0.25, 0.17], ["Pt", "2b", 0.25, 0.75, 0.1643], ["Pt", "4e", 0.25, 0.0036, 0.6697]], "relaxed_in": "r²SCAN", "before_relaxation": {"source": "a calculated one from the Alexandria database", "space_group": "Pmmn", "origin_choice": 2, "cell": {"a": 4.501, "b": 5.529, "c": 4.823}, "sites": [["Fe", "2a", 0.25, 0.25, 0.1679], ["Pt", "2b", 0.25, 0.75, 0.1621], ["Pt", "4e", 0.25, 0.0027, 0.6687]]}}, "notes_on_the_results": {"notes": ["The crystal lies 64 meV per atom above another structure of this formula, a measured one (COD 9013737) in space group Pm-3m. That structure has a formation energy of −0.297 eV per atom and 14.6 Å³ per atom, and is listed with 4 atoms in its primitive cell. On its own mesh of k-points, that structure's gap is zero in r²SCAN."]}, "run_times": {"relaxation_and_ground_state": ["The learned potential PET-OMat, first guess at the structure, which DFT may not use (8 atoms): 14 s on 4 vCPUs (AMD EPYC).", "Our DFT code, r²SCAN single point, 9 runs (8 atoms): from 10 s (360 k-points, light settings) to 26 s (360 k-points, spin-polarised, light settings) on 4 vCPUs (AMD EPYC), summing to 2.6 min.", "Our DFT code, r²SCAN single point, 11 runs (spin-polarised): from 13 s (16 atoms, 180 k-points, light settings) to 43 s (32 atoms, 112 k-points, light settings) on 16 vCPUs (AMD EPYC), summing to 3.8 min.", "Our DFT code, r²SCAN relaxation, 3 runs (spin-polarised): from 14 s (8 atoms, 336 k-points, 5 steps) to 40 s (16 atoms, 168 k-points, 5 steps) on 16 vCPUs (AMD EPYC), summing to 72 s.", "Our DFT code, r²SCAN single point with band energies (8 atoms, 756 k-points, bands at 320 k-points, spin-polarised): 17 s on 16 vCPUs (AMD EPYC).", "Our DFT code, r²SCAN single point with density of states (8 atoms, 192 k-points, 1,536-point k-mesh for the density of states, spin-polarised): 14 s on 16 vCPUs (AMD EPYC).", "Our DFT code, r²SCAN+SOC single point with density of states (8 atoms, 192 k-points, 1,536-point k-mesh for the density of states): 40 s on 16 vCPUs (AMD EPYC).", "Together these used 1.8 vCPU-hours."]}}